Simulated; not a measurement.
{"formula": "ZrCuAl", "space_group": "Imma", "property": "electric field gradients and quadrupole couplings", "method": {"name": "r²SCAN", "program": "dft", "known_error": "In our tests on 74 crystals, none a known magnet or with a U, 83 quadrupole couplings lay typically 10% from the measured ones, but small ones can be far off, and in four salts with nearly degenerate d orbitals Fe's Mössbauer splittings were mostly 1.6 to 3 times too large."}, "notes": ["The gradients are for atoms at rest. Vzz is the tensor's principal value of largest size. A coupling is the size of eQVzz/h, for the isotope's tabulated quadrupole moment Q (Stone, IAEA, INDC(NDS)-0833, 2021).", "The gradients are those of the magnetic state, whose order, uneven filling of the orbitals or slight distortion can give a site a gradient or an asymmetry that the structure's symmetry forbids. Where it makes a site's atoms differ, the largest is given. An NQR line leaves out the hyperfine field of that order, which would split it.", "The remaining notes are on the crystal's structure and ground state.", "r²SCAN can give a metal moments that are too large, or that the real one lacks, and can choose the wrong order."], "caution": "Some of these results are doubtful; see the notes after them.", "structure": {"cell": {"a": 5.16, "b": 5.242, "c": 7.204}, "sites": [["Zr", "4e", 0, 0.25, 0.6248], ["Cu", "4c", 0.25, 0.25, 0.25], ["Al", "4a", 0, 0, 0]], "relaxed_in": "r²SCAN", "starting_structure": "a calculated one from the Materials Project"}, "values": {"sites": {"Zr": {"Vzz_1e21_V_per_m2": -0.39, "asymmetry": 0.9, "isotope": "91Zr", "quadrupole_coupling_size_MHz": 1.65, "highest_NQR_line_MHz": 0.443}, "Cu": {"Vzz_1e21_V_per_m2": 2.5, "asymmetry": 0.6, "Vzz_axis": "at 31° to its shortest bond (to Al)", "isotope": "63Cu", "quadrupole_coupling_size_MHz": 13.3, "highest_NQR_line_MHz": 7.03}, "Al": {"Vzz_1e21_V_per_m2": 1.18, "asymmetry": 0.06, "isotope": "27Al", "quadrupole_coupling_size_MHz": 4.2, "highest_NQR_line_MHz": 1.26}}}, "ground_state": {"method": "r²SCAN", "program": "dft", "energy_above_hull_meV_per_atom": 17, "magnetic_order": "ferromagnetic"}, "notes_on_the_results": {"notes": ["By Löwdin's projections, Cu's d orbitals hold 9.67 electrons, and dxy + dx²−y² − (dxz + dyz)/2 − dz² is +0.01, with z along the axis of Vzz. These counts move charge from anions to cations, so they compare only between sites with like neighbours, and to about 0.03 electron. A positive imbalance makes Vzz more positive, but uneven p orbitals, which aren't counted, often outweigh it.", "At Zr and Al, a coarser mesh of k-points may change the gradient by up to a quarter, or by 0.04 × 10²¹ V/m² where it is small.", "Where the asymmetry is near 1, Vzz's sign and axis say little.", "The remaining notes are on the crystal's structure and ground state.", "The crystal lies 17 meV per atom above another structure of this formula, one from Alexandria in space group P-62m."]}, "run_times": {"this_property": ["r²SCAN single point with electric field gradients, 2 runs (6 atoms, spin-polarised): 41 s (2,000 k-points) and 2.2 min (16×16×16 k-mesh) on 16 vCPUs (Intel Xeon).", "r²SCAN single point (6 atoms, 10×10×10 k-mesh, spin-polarised): 38 s on 16 vCPUs (Intel Xeon).", "Together these used 56 vCPU-minutes."]}}